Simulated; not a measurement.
{"formula": "BiGaO3", "space_group": "Pmc2_1", "property": "second-order optical susceptibility", "method": {"name": "r²SCAN perturbation theory to third order, for the electrons at low frequency with the ions held", "program": "The DFT code, with our own scripts for the figures over directions", "known_error": "In our tests on 17 crystals with gaps over 1.5 eV in r²SCAN, a main entry was typically 15% from the one measured with infrared light and at worst 3 times it, in NaNO₂, and small entries were far rougher."}, "notes": ["The response has local fields but no excitons, and keeps r²SCAN's own gap, which is about 3.4 eV on its k-mesh, though a mesh can miss the band edges.", "d is half of χ⁽²⁾, in Voigt's notation with x, y and z along a, b and c. Symmetry, and Kleinman's at low frequency, gives the entries that aren't listed, and all change sign in the inverted crystal.", "A powder's d is Kurtz and Perry's root mean square over orientations, which ignores phase matching. The largest d is a size, without its sign.", "A direction in square brackets is a lattice vector's.", "Where a cation has a lone pair, as Pb, Bi and Sn can, r²SCAN can greatly overstate the polar distortion, as it did in PbTiO₃ and Sn₂P₂S₆.", "The tests that give the known error had no compound of Bi.", "The values leave out spin–orbit coupling.", "The remaining notes are on the crystal's structure and ground state.", "With spin–orbit coupling a gap in r²SCAN is usually too narrow, so it needn't be nearer the real one than the gap without."], "caution": "The crystal's structure or ground state is in some doubt; see the notes after the results.", "structure": {"cell": {"a": 3.641, "b": 5.855, "c": 6.032}, "sites": [["Bi", "2a", 0, 0.1735, 0], ["Ga", "2b", 0.5, 0.3084, 0.4327], ["O", "2a", 0, 0.2294, 0.3598], ["O", "2b", 0.5, 0.0381, 0.6175], ["O", "2b", 0.5, 0.4377, 0.1147]], "relaxed_in": "r²SCAN", "starting_structure": "a calculated one from the Alexandria database"}, "values": {"powder_d_pm_per_V": 4.2, "largest_d_with_pump_and_harmonic_polarised_alike_pm_per_V": 6.88, "light_polarised_for_that_d": "along [012]", "d_pm_per_V": {"d33": -6.8, "d32": -3.73, "d31": -0.23}, "refractive_indices_for_light_polarised": {"along a": 2.39, "along b": 2.219, "along c": 2.195}, "miller_ratio_pm_per_V": 0.059}, "ground_state": {"method": "r²SCAN", "program": "dft", "energy_above_hull_meV_per_atom": 42, "magnetic_order": "none"}, "notes_on_the_results": {"notes": ["Miller's ratio is the powder's d over the cube of the mean linear susceptibility. The run bounds its own numerical error at 0.04 pm/V in an entry of d.", "The remaining notes are on the crystal's structure and ground state.", "Another structure of this formula, a measured one (COD 4002370) in space group Pcca, lies 26 meV per atom below the crystal.", "Without spin–orbit coupling, a wide gap in r²SCAN of an oxide of Bi is typically within about 10% of the measured edge of absorption."]}, "run_times": {"this_property": ["r²SCAN DFPT Raman tensors and χ⁽²⁾ with their ground state (10 atoms, 45 k-points, 112-point k-mesh for the density and further k-points of its own for the field's response): 22 s on 16 vCPUs (AMD EPYC)."]}}